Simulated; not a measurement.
{"formula": "BaCl2F8", "space_group": "I-4", "property": "band gap", "method": {"name": "HSE06, without phonons or spin–orbit coupling, but for the values that name the coupling", "program": "dft"}, "notes": ["HSE06's band edges were sought on its k-mesh, at points where the ground state's bands lie at or near their edges, and where its own levels pointed to a narrower gap. So a place that symmetry doesn't fix is usually taken from those bands, and is only rough.", "Coordinates of k are in the reciprocal axes of the conventional cell."], "values": {"band_gap_eV": 5.49, "gap_type": "indirect", "valence_top_at": "zone-boundary point k = (1, 0, 0)", "conduction_bottom_at": "near k = (0, 0, 0.57)", "least_direct_gap_eV": 5.52, "least_direct_gap_at": "near k = (0.62, 0.05, 0)", "band_gap_with_spin_orbit_eV": 5.49}, "structure": {"cell": {"a": 9.378, "c": 7.88}, "sites": [["Ba", "2a", 0, 0, 0], ["Ba", "2c", 0, 0.5, 0.25], ["Cl", "8g", 0.1569, 0.2222, 0.6329], ["F", "8g", 0.0152, 0.8094, 0.7171], ["F", "8g", 0.0543, 0.7862, 0.26], ["F", "8g", 0.0985, 0.3824, 0.5381], ["F", "8g", 0.1593, 0.2538, 0.0473]], "relaxed_in": "r²SCAN", "starting_structure": "a guess, made by putting other elements into another crystal's structure, and relaxing or resizing it with learned potentials"}, "ground_state": {"method": "r²SCAN", "program": "dft", "energy_above_hull_meV_per_atom": 0, "band_gap_eV": 3.97, "magnetic_order": "none"}, "notes_on_the_results": {"notes": ["Spin–orbit coupling doesn't change the gap in r²SCAN on this structure, and so is taken not to change HSE06's."], "on_the_method": {"known_error": "In our tests on ten ionic halides to which it gave 4 to 6 eV, HSE06 was 1.1 to 2.6 eV narrower than the measured band gap."}}, "run_times": {"this_property": ["HSE06 single point with band energies (22 atoms, 3×3×3 k-mesh, bands at 9 k-points): 35 s on 16 vCPUs (AMD EPYC).", "r²SCAN+SOC single point with band energies (22 atoms, 3×3×3 k-mesh, with a search for the band edges over many further k-points): 36 s on 16 vCPUs (AMD EPYC).", "Together these used 19 vCPU-minutes.", "Of these, the runs added for a study of the band edges with spin–orbit coupling (methods run: r²SCAN+SOC) used 9.6 vCPU-minutes.", "A calculation may also rest on runs that weren't added for it."]}}